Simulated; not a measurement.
{"formula": "Cs2LiMnCl6", "space_group": "C2/m", "property": "Bader charges", "method": {"name": "r²SCAN+U+rVV10 (U = 1.7 eV on Mn), with Bader's analysis of the density", "program": "our DFT code", "known_error": "In our tests on over 100 crystals, our DFT code's and VASP's mean charges of an element differed by 0.01 e in the median, and by about 0.3 e at most, in perchlorates, where our DFT code's match a calculation with all the electrons."}, "notes": ["Sites are numbered by element in the order of the structure's list, and are given only where an element's atoms differ by 0.05 e or more.", "A Bader charge is not an oxidation state: in a salt it's usually smaller, and in an alloy it also counts how the atoms share the space.", "Our own script averages the atoms' charges, and gives any maximum of the density on a bond between two like atoms of a non-metal or metalloid to those atoms.", "The remaining notes are on the crystal's structure and ground state.", "In our tests on five chlorides and bromides, the gap in r²SCAN with a U was up to 1.5 eV too narrow.", "r²SCAN+U+rVV10 can choose the wrong magnetic order, or give one to a crystal that really has none."], "caution": "The crystal's structure or ground state is in some doubt; see the notes after the results.", "structure": {"cell": {"a": 12.533, "b": 7.021, "c": 6.028, "beta": 90.7}, "sites": [["Cs", "4i", 0.3278, 0, 0.753], ["Li", "2a", 0, 0, 0], ["Mn", "2c", 0, 0, 0.5], ["Cl", "4i", 0.1634, 0, 0.2458], ["Cl", "8j", 0.0749, 0.2341, 0.7261]], "relaxed_in": "r²SCAN+U+rVV10 (U = 1.7 eV on Mn)", "starting_structure": "a calculated one, made by putting other elements into a structure from the Materials Project or the Crystallography Open Database and relaxing it with the learned potential PET-OMat"}, "values": {"mean_charges_e": {"Cs": 0.88, "Li": 0.91, "Mn": 1.6, "Cl": -0.71}, "charges_of_unlike_sites_e": {"Cl1": -0.8, "Cl2": -0.67}, "mean_basin_volumes_Å3": {"Cs": 36.1, "Li": 3.4, "Mn": 9.4, "Cl": 30.0}}, "ground_state": {"method": "r²SCAN+U+rVV10", "program": "our DFT code", "energy_above_hull_meV_per_atom": 0, "magnetic_order": "ferromagnetic", "kind_of_order_is_decided_in_this_method": false}, "notes_on_the_results": {"notes": ["The remaining notes are on the crystal's structure and ground state.", "The crystal's relaxation began in space group P-3m1 with 10 atoms in the primitive cell, and didn't keep that symmetry.", "The magnetic order is undecided, since the lowest states are too close to rank with confidence."]}, "run_times": {"this_property": ["Our DFT code, r²SCAN+U+rVV10 single point with Bader charges (10 atoms, 162 k-points, spin-polarised): 28 s on 16 vCPUs (Intel Xeon)."]}}